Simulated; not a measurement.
{"formula": "RuRhCuSi", "space_group": "F-43m", "property": "orbital make-up of the electronic states", "method": {"name": "r²SCAN, with Löwdin's projections of the states", "program": "our DFT code", "known_error": "In our tests on 61 crystals, our DFT code and VASP agreed within 0.05 eV on a centre and 1 point on a share nine times in ten, but another choice of orbitals often changes a share by 10 to 60% of itself, and typically moves a centre by 0.1 eV, or by 0.3 for an early metal's d and 0.7 for a metal's p."}, "notes": ["Our DFT code projects the states on free atoms' orbitals, made orthogonal by Löwdin's method, and our own script averages over energy, so counts and shares are approximate.", "A shell's centre is the mean energy of the middle 80% of its filled states, over all its element's atoms, and its marks are the means around their 10% and 90% points. Its count includes its share of the bonds, so a formally empty shell has one too.", "Energies are from the Fermi level, and states are counted down to −12 eV, or −17 for Si 3p. A shell may have gaps between its marks, so its centre is a mean and needn't be a level. Weight in a distant band can pull a mark far out, and the centre too.", "Densities of states are of both spins, and are converged to about 5%, except beside narrow peaks and in dips. Those at the Fermi level are averaged over about 0.1 eV, so beside a steep edge they take in its tail.", "The rest of the states lies in shells that aren't named, such as most elements' outer s, or in no orbital, as between the atoms. Most metals' empty p shells aren't projected on, so their neighbours' counts and shares take in part of that weight."], "structure": {"cell": {"a": 5.838}, "sites": [["Ru", "4a", 0, 0, 0], ["Rh", "4b", 0.5, 0.5, 0.5], ["Cu", "4c", 0.25, 0.25, 0.25], ["Si", "4d", 0.75, 0.75, 0.75]], "relaxed_in": "r²SCAN", "starting_structure": "a calculated one from the Alexandria database"}, "values": {"filled_shells": {"Ru 4d": {"electrons_per_atom": 7.6, "centre_eV": -2.54, "lower_mark_eV": -5.6, "upper_mark_eV": -0.4}, "Rh 4d": {"electrons_per_atom": 8.4, "centre_eV": -2.99, "lower_mark_eV": -5.6, "upper_mark_eV": -0.7}, "Cu 3d": {"electrons_per_atom": 9.7, "centre_eV": -2.93, "lower_mark_eV": -4.6, "upper_mark_eV": -1.2}, "Si 3p": {"electrons_per_atom": 2.7, "centre_eV": -4.61, "lower_mark_eV": -6.7, "upper_mark_eV": -1.7}}, "states_at_the_fermi_level_per_eV_per_atom": 1.01, "mean_states_per_eV_per_atom_in_ranges_from_the_fermi_level": {"−1.5 to 0 eV": 0.99, "−0.3 to 0 eV": 1.04, "0 to 0.3 eV": 0.59, "0 to 1.5 eV": 0.31}, "shares_at_the_fermi_level_percent": {"Ru 4d": 48, "Rh 4d": 24, "Cu 3d": 18, "Si 3p": 3, "the rest": 6}, "states_at_the_fermi_level_per_eV_per_atom_of_its_element": {"Ru 4d": 1.94, "Rh 4d": 0.98, "Cu 3d": 0.73, "Si 3p": 0.13}}, "ground_state": {"method": "r²SCAN", "program": "our DFT code", "energy_above_hull_meV_per_atom": 77, "magnetic_order": "none"}, "notes_on_the_results": {"notes": ["Within 1.5 eV of the Fermi level the density of states, per eV and atom and averaged over about 0.1 eV, is highest (1.27) at −1.35 eV. It stays above half of that from −2.68 to −1.18 eV, which reaches beyond those 1.5 eV. Within 1.5 eV of the Fermi level it is lowest (0.16) at +1.10 eV."]}, "run_times": {"this_property": ["Our DFT code, r²SCAN single point with density of states (4 atoms, 11×11×11 k-mesh, 19×19×19 k-mesh for the density of states): 26 s on 4 vCPUs (Intel Xeon)."]}}